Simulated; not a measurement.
{"film": "amorphous InGaZnO₄", "defect": "two H in an oxygen vacancy", "method": "Plane-wave PAW DFT in VASP 6.6.1, with the potentials In_d, Ga_d_GW, Zn, O and H, at 450 eV, in a periodic amorphous cell of about 72 metal atoms, made self-consistent at the one k-point (¼, ¼, ¼). Each run begins with a rough one in PBEsol, which in a charged cell gives a BRMIX warning, as it starts from neutral atoms. Every run is a single point at a structure that r²SCAN relaxed in our DFT code, in a cell that a learned potential had quenched. A defect's structure is a minimum from a search about one site. It needn't be the lowest there, nor its charge the stable one. The cell has one defect for about 100 O, and a uniform background cancels any charge. Its O are matched to the perfect film's by the least movement, which also names any vacant site, and a distance from the defect is from the nearest of that site and its H. r²SCAN and LAK are meta-GGAs, and HSE06 is a screened hybrid. A quadrupole coupling, as NMR sees it, is C_Q = eQV_zz/h, where V_zz is the largest principal value in size of the electric field gradient at the nucleus, with the atoms at rest and no spin. η is that tensor's asymmetry, from 0 to 1, and near 1 the sign of C_Q means little. Q is 2.85783 for ²H, −25.58 for ¹⁷O, 772 for ¹¹⁵In, 107 for ⁷¹Ga and 122 for ⁶⁷Zn, in mb (Pyykkö, Mol. Phys. 116, 1328, 2018), the last good to 8%. The cores are frozen, so their polarisation is left out. The atoms described are any H, any hydroxyl's O, the nearest metal to any H on metal and, where electrons are trapped, the nearby metal or pair of metals whose spheres gain most s electrons in r²SCAN. Beside an H, those must also match the metals that hold the electrons in our DFT code. If that leaves no O or no metal, the most changed one is added, which is that within 4 Å whose 1s level the defect moves most, up or down. In, Ga and Zn count as bonded to O within 2.65, 2.35 and 2.5 Å, and to H within 2.45, 2.2 and 2.25, and H to O within 1.3.", "film's_making": "The film is modelled by 8 cubic, periodic and stoichiometric cells of 168 atoms, with no surface and no hydrogen of their own. A learned potential cooled each from a melt, at 10 K/ps from 1,900 to 700 K, at no pressure. r²SCAN relaxed the cells to zero pressure, though a cube keeps a shear stress of about 1 GPa, and aged them: it put a vacancy (neutral, and +2) or a proton at each O, or a hydride beside each metal atom, relaxed, undid that and relaxed again, and kept any form that was over 0.04 eV lower with no O–O or metal–metal bond. A wider search can still find lower ones. A sputtered or ALD film isn't made so, and its structure may differ.", "known_errors": "Against PySCF's r²SCAN with all electrons in 11 small molecules, the gradients at In, Ga and Zn were on average 10 to 12% too small with the usual potentials, and 2 to 4% with semicore ones, which free the next s and p shells. With either they were about 4% too small at O, and 3% too large at H. In four cells of amorphous InGaZnO₄, semicore potentials raised In's by 10%, Ga's by 9% and Zn's by 4%. No value here is corrected for that. In five defects' cells with the usual potentials, a cutoff of 600 eV or four k-points moved an element's in r²SCAN by under 1% on average. No larger cell was tried, and no second code has repeated a film.", "lab_check": "Against seven measured couplings of Zn, Ga and O in crystalline oxides and hydroxides, r²SCAN's median miss was 20%, which misses our bar of 15%, LAK's 20% and HSE06's 18%. r²SCAN's were 20 to 26% too small at three Ga, 43% at the one Zn, and up to 17% too large at three O. With semicore potentials, which we tried afterwards, its median miss was 18%. We found none at In or H, or in a film.", "series": "Quadrupole couplings: pairs of H in oxygen vacancies in amorphous InGaZnO₄", "cell": {"name": "cell 7, site 140", "atoms_with_no_defect": "In24 Ga24 Zn24 O96", "side_Å": 12.85, "film's_density_g/cm³": 5.84}, "charge": "+2", "hydrogen_is": "one H on metal and a hydroxyl", "metals_about_the_vacant_site_in_the_perfect_film": "In2Ga", "atoms_within_4_Å_of_the_defect_or_described_below,_by_their_numbers_in_this_cell,_xyz_in_Å": "the vacant site: -0.19 -0.01 -0.12; H 167: 0.00 0.00 0.00; H 168: -1.12 2.04 2.15; O 85: -1.16 2.99 2.39; Ga 27: 1.47 -0.52 0.43; In 19: -1.44 -1.26 1.09; O 122: -2.20 2.11 0.05; O 139: -1.19 -0.32 2.91; Ga 40: -2.34 3.83 0.90; Zn 70: -2.71 3.09 3.82; O 143: 0.78 -1.94 1.52; In 21: 0.96 3.55 2.49; O 153: 1.15 2.83 0.58; O 150: -1.93 -2.26 -0.68; O 102: 2.51 0.60 1.45; O 166: 2.66 -0.99 -0.89; O 147: -3.80 1.63 3.36; In 13: -1.34 2.14 -1.90; O 76: 0.72 2.25 -2.14; O 113: 1.39 2.46 4.17; O 128: -3.56 4.22 2.33; O 72: -1.58 0.45 -3.07; In 23: -3.23 -0.30 3.47; Ga 33: -3.73 1.01 0.06; O 158: 0.34 -2.11 -2.93; O 94: -1.11 5.19 0.46; O 165: -3.56 -0.45 1.24; O 99: -0.83 1.59 5.78; O 130: -1.77 4.12 5.13; Ga 32: -0.24 -0.58 -3.79; Ga 45: 2.98 2.26 0.55; Zn 57: 0.37 -1.31 3.63; O 146: -3.84 0.05 -1.51", "nuclei": [{"nucleus": "²H of atom 167", "is": "an H on metal", "neighbours_(and_how_many_O_each_metal_has)": "Ga at 1.62 Å (3 O), In at 2.21 Å (5 O); nearest O at 2.58 and 2.96 Å", "C_Q_MHz": {"r²SCAN": 0.059, "LAK": 0.062, "HSE06": 0.061}, "η": {"r²SCAN": 0.35, "LAK": 0.34, "HSE06": 0.35}}, {"nucleus": "²H of atom 168", "is": "a hydroxyl's H", "neighbours_(and_how_many_O_each_metal_has)": "nearest O at 0.973 and 2.37 Å; its O has Ga at 2.08 Å (5 O), Zn at 2.11 Å (4 O), In at 2.19 Å (5 O)", "C_Q_MHz": {"r²SCAN": 0.278, "LAK": 0.278, "HSE06": 0.279}, "η": {"r²SCAN": 0.05, "LAK": 0.06, "HSE06": 0.06}}, {"nucleus": "¹⁷O of atom 85", "is": "a hydroxyl's O", "neighbours_(and_how_many_O_each_metal_has)": "Ga at 2.08 Å (5 O), Zn at 2.11 Å (4 O), In at 2.19 Å (5 O); H at 0.973 Å", "from_the_defect_Å": 0.97, "in_the_perfect_film": "Ga at 1.89 Å (5 O), Zn at 1.91 Å (4 O), In at 2.02 Å (5 O)", "moved_from_there_Å": 0.34, "in_the_perfect_film_in_r²SCAN": {"C_Q_MHz": 4.91, "η": 0.59}, "C_Q_MHz": {"r²SCAN": -5.88, "LAK": -6.19, "HSE06": -5.85}, "η": {"r²SCAN": 0.49, "LAK": 0.43, "HSE06": 0.52}}, {"nucleus": "⁷¹Ga of atom 27", "is": "the nearest metal to an H on metal", "neighbours": "O at 1.83, 1.84 and 1.92 Å; H at 1.62 Å; nearest metal In at 3.08 Å", "from_the_defect_Å": 1.62, "in_the_perfect_film": "O at 1.82, 1.83, 1.85 and 1.91 Å; nearest metal In at 3.09 Å", "moved_from_there_Å": 0.02, "in_the_perfect_film_in_r²SCAN": {"C_Q_MHz": -15.8, "η": 0.94}, "C_Q_MHz": {"r²SCAN": -16.4, "LAK": -16.2, "HSE06": -16.9}, "η": {"r²SCAN": 0.95, "LAK": 0.98, "HSE06": 0.97}}], "other_atoms_within_4_Å": {"columns": "the atom (and its neighbours), its distance from the defect in Å, C_Q in MHz in the perfect film in r²SCAN, the same here in r²SCAN, LAK and HSE06, and η here in r²SCAN", "rows": ["In 19 (5 O and 1 H, was 6 O) 2.14 311 -304 -302 -325 0.46", "O 122 (InGa2) 2.37 7.09 5.71 5.44 5.86 0.14", "O 139 (In2Zn) 2.48 4.74 3.91 3.58 4.14 0.30", "Ga 40 (5 O) 2.50 -14.6 -3.3 -3.3 -3.4 0.50", "Zn 70 (4 O) 2.53 30.7 -30.6 -30.8 -32.2 0.55", "O 143 (InGa2Zn) 2.58 4.33 -3.74 -3.57 -3.88 0.98", "In 21 (5 O) 2.59 44 248 248 262 0.14", "O 153 (In2Ga) 2.87 3.98 3.97 3.66 4.16 0.22", "O 150 (InGa2) 2.90 3.84 4.44 4.18 4.59 0.19", "O 102 (InGa2) 2.96 5.18 5.18 4.82 5.43 0.52", "O 166 (In2Ga) 2.97 5.21 5.25 4.79 5.55 0.41", "O 147 (InZn2) 2.97 4.96 4.47 4.16 4.68 0.12", "In 13 (5 O, was 4 O) 3.03 178 271 268 287 0.40", "O 76 (In3) 3.17 4.79 4.18 -3.83 4.36 0.95", "O 113 (In2GaZn) 3.25 -3.46 -3.72 -3.47 -3.88 0.77", "O 128 (InGaZn2) 3.28 3.11 3.55 3.42 3.68 0.30", "O 72 (InGaZn) 3.30 5.18 4.89 4.50 5.12 0.60", "In 23 (5 O) 3.42 -144 124 122 131 0.39", "Ga 33 (4 O) 3.50 -9.8 -10.8 -10.7 -11.1 0.41", "O 158 (InGaZn) 3.55 5.85 5.78 5.28 6.04 0.72", "O 94 (InGa2) 3.57 -3.00 3.47 -3.28 3.64 0.98", "O 165 (In2GaZn) 3.60 2.90 2.98 2.88 3.07 0.82", "O 99 (Ga3) 3.66 4.83 4.87 4.56 5.07 0.40", "O 130 (InGaZn2) 3.69 -1.31 -1.70 -1.60 -1.76 0.51", "Ga 32 (4 O) 3.72 -12.5 -14.2 -14.2 -14.8 0.74", "Ga 45 (5 O) 3.78 15.4 16.5 16.4 17.1 0.17", "Zn 57 (5 O) 3.88 13.4 14.9 15.3 15.4 0.51", "O 146 (Ga2Zn) 3.91 5.05 5.45 5.09 5.63 0.79"]}, "run_times": ["r²SCAN ground state, with core levels and field gradients, in VASP, 2 runs (168 to 169 atoms): 540 to 541 s each on 16 vCPUs (AMD EPYC, Intel Xeon).", "LAK ground state, with core levels and field gradients, in VASP (169 atoms): 1,299 s on 16 vCPUs (AMD EPYC).", "HSE06 ground state, with core levels and field gradients, in VASP (169 atoms): 3,301 s on 16 vCPUs (AMD EPYC)."]}